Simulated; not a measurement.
{"formula": "NbPtAu", "space_group": "Cmcm", "property": "optical response and colour of a metal", "method": {"name": "r²SCAN", "program": "dft", "known_error": "In our tests on 21 metals, its reflectance near 633 nm missed the measured one by 4 percentage points in the median, but by 19 to 28 in copper, TiN and AuAl₂, and in an earlier test by 38 in VN."}, "notes": ["The spectrum is that of independent particles, without local fields or spin–orbit coupling. The free electrons' damping isn't calculated, but taken as 0.1 eV. The transitions between bands are smeared by 0.1 eV, and their lifetimes, which would smooth peaks and dips, are left out.", "A reflectance is a flat surface's at normal incidence, and the colour is that of its mirror reflection in daylight. They and ε are means over polarisations. The film is free-standing and has that mean ε, and the sunlight is AM1.5G. The sphere is far smaller than the wavelength, and a value for a range is a mean over photon energy.", "r²SCAN puts the filled d bands of Au too high, so any transitions from them begin too low, in a true metal by some tenths of an eV.", "The lowest plasmon is taken as the first energy at which ε₁ rises through zero with an ε₂ under 2, or under 5 if that zero is sharp. The strongest peak of energy loss can lie far higher. Over 8 eV ε₁ often grazes zero, so the plasmon can be many eV wide, and another zero could have counted. Its energy hasn't been tested against measurement."], "values": {"unscreened_plasma_energy_of_free_electrons_eV": 4.84, "least_unscreened_plasma_energy_over_polarisations_eV": 2.64, "polarisation_of_plasmon_and_onset": "along a", "lowest_plasmon_eV": 12.44, "interband_onset_eV": null, "reflectance_percent": {"450 nm": 51, "550 nm": 51, "633 nm": 57, "650 nm": 58}, "permittivity_at_633_nm": {"ε1": 0.97, "ε2": 25}, "interband_ε2": {"0.5 eV": 54, "0.75 eV": 32, "1 eV": 30, "1.25 eV": 27, "1.5 eV": 25, "2 eV": 24, "3 eV": 19, "5 eV": 13}, "colour_CIELAB": {"L*": 78, "a*": 3, "b*": 1, "C*": 3}, "sunlight_absorbed_by_an_opaque_piece_percent": 42, "daylight_through_a_10_nm_film_percent": 21, "width_of_hyperbolic_range_eV": 0.0, "absorption_of_a_small_sphere_in_water_um2_per_um3": {"400 to 700 nm": 11, "700 to 1350 nm": 4.3}, "mean_interband_ε2_from_800_to_2500_nm": 31}, "structure": {"cell": {"a": 2.815, "b": 15.056, "c": 4.667}, "sites": [["Nb", "4c", 0, 0.107, 0.25], ["Pt", "4c", 0, 0.4482, 0.25], ["Au", "4c", 0, 0.7799, 0.25]], "relaxed_in": "r²SCAN", "starting_structure": "a guess, made by putting other elements into another crystal's structure, and relaxing or resizing it with learned potentials"}, "ground_state": {"method": "r²SCAN", "program": "dft", "energy_above_hull_meV_per_atom": 15, "magnetic_order": "none"}, "notes_on_the_results": {"notes": ["The free electrons' plasma energy is 4.84 eV (6.8 along a, 4.1 along b and 2.6 along c). The plasmon is given for light polarised along a, where the crystal conducts best. That polarisation's ε₁ first rises through zero at 3.32 eV, but with an ε₂ of 17 that is too damped to count as a plasmon. The lowest zero that is sharp, or has little loss, is the plasmon at 12.44 eV.", "For light polarised along a, the ε₂ of the transitions between bands is already over 1 at 0.3 eV, the lowest energy that is looked at, so no onset is given. A clear window, in which it stays under 1 just above the plasmon, is looked for only where the plasmon lies under 5 eV.", "At 633 nm, by axis, ε is −5.5 + 25i along a, 2.1 + 20i along b and 6.3 + 30i along c. Depending on the polarisation, it reflects 62% along a, 52% along b and 58% along c, a contrast of 9 points by the unrounded values.", "The absorption of a small sphere of it in water has no strong, clear peak between 0.5 and 5 eV, but rises to 40 μm² per μm³ by 5 eV. The sphere's plasmon needs ε₁ near −3.5 and a small ε₂.", "From 0.38 eV to 3.31 eV, ε₁ is negative for one polarisation and positive for another, and that is the widest of several such stretches. But to count as hyperbolic it has to be larger in size than ε₂ in both, and no such range is 0.05 eV wide. Within that stretch it comes nearest at 0.92 eV, where ε is −44 + 36i along a, −0.71 + 27i along b and 27 + 33i along c.", "The remaining notes are on the crystal's structure and ground state.", "The crystal lies 15 meV per atom above another structure of this formula, one from our own calculations in space group C2/m."]}, "run_times": {"this_property": ["r²SCAN single point with independent-particle optics (6 atoms, 630 k-points, 51 empty bands, k·p interpolation between the k-points): 52 min on 4 vCPUs (AMD EPYC)."]}}